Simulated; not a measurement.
{"formula": "SrIn2O4", "space_group": "Pnma", "property": "point defect", "of": {"defect": "Cl on O's site", "site": ["O", "4c", 0.4773, 0.25, 0.2828]}, "method": {"name": "r²SCAN supercell at one k-point, searched from several starting structures in PBEsol, relaxed in VASP, given its energies by single points in our DFT code, corrected for its size, and set against HSE06's band edges, with VASP's changes of energy in a larger supercell of 168 atoms", "program": "VASP 6.6.1 for the supercells' structures, with our DFT code for their energies, our DFT code for the band edges and the permittivity, and pydefect 0.10.1 for the correction", "known_error": "Twenty donors' levels were 0.15 eV from measured ones on average, but the seven deeper than 0.1 eV were 0.4 off and the worst 1.4; formation energies were 0.5 eV off for Schottky and Frenkel pairs, nearly all in halides, and a like calculation of neutral oxygen vacancies was 0.8 eV off; those tests had no larger supercell. All those tests but the oxygen vacancies' had VASP's energies for the supercells, and not our DFT code's. The cells weren't relaxed again in our DFT code, which would usually change the energies only slightly."}, "notes": ["Only the nearest neighbours are listed, so longer bonds may be left out. An element's sites are numbered in the order in which the structure lists them. HSE06 often makes so wide a gap too narrow, by a few tenths of an eV or, in the widest, by over 2 eV, so levels may lie further from one edge or both than is given, and one just inside the true gap may be missed. The edges' error also passes into the formation energies of charged states, and of those with a shallow or localised carrier.", "The remaining notes are on the crystal's structure and ground state.", "The gap in r²SCAN is typically 20 to 30% too narrow, by our tests."], "caution": "Some of these results are doubtful; see the notes after them.", "values": {"host_band_gap_eV": 3.46, "stable_charges": [1, 0], "further_charges_may_be_stable": true, "transition_levels": [{"charges": "+1/0", "above_valence_band_eV": 3.44, "below_conduction_band_eV": 0.02, "kind": "shallow donor"}], "formation_energy_with_fermi_level_at_valence_band_top_eV": {"+1": -0.74, "0": 2.7}, "formation_energy_with_fermi_level_in_mid_gap_eV": 0.99, "growth_for_these_energies": {"favours_the_defect": "most", "chemical_potentials_from_elements_at_0_K_eV": {"Cl": -2.61, "O": -3.07}, "in_equilibrium_with": ["solid In₂O₃ from the Materials Project", "solid InO from Alexandria", "solid Sr₄OCl₆ from the Materials Project"]}}, "structure": {"cell": {"a": 9.85, "b": 3.276, "c": 11.531}, "sites": [["Sr", "4c", 0.2442, 0.25, 0.1526], ["In", "4c", 0.0695, 0.25, 0.3887], ["In", "4c", 0.0812, 0.25, 0.8939], ["O", "4c", 0.0805, 0.25, 0.5745], ["O", "4c", 0.2933, 0.25, 0.8334], ["O", "4c", 0.3792, 0.25, 0.5211], ["O", "4c", 0.4773, 0.25, 0.2828]], "relaxed_in": "r²SCAN", "starting_structure": "a measured one from the Crystallography Open Database"}, "ground_state": {"method": "r²SCAN", "program": "our DFT code", "energy_above_hull_meV_per_atom": 0, "magnetic_order": "none"}, "notes_on_the_results": {"notes": ["Charges from +1 to −1 were calculated, in a supercell of 84 atoms whose images lie 9.8 Å apart. There, at one mean-value k-point, away from Γ, VASP relaxed 38 defect structures with PBEsol, and then, with r²SCAN, the best at each charge that the defect held. A relaxation stops, often at its first step in the second functional, once it is predicted to gain under 4 meV more in the first or 8 meV in the second, and that gain is counted. One that runs out of steps may have up to 50 meV left. The size correction (after Kumagai and Oba) uses a static permittivity of 12.5 to 14.5 by axis. Each of three sites of O had its own search through the charges. The numbers here are for the site O4, on which the defect costs least in r²SCAN, to within 0.05 eV, at a charge of +1. Of the four sites that O has, only three were calculated.", "Aligned by the mean electrostatic potential, HSE06's valence-band top lies 0.72 eV below r²SCAN's, and its conduction-band bottom 0.15 eV above r²SCAN's, whose gap is 2.60 eV with the supercell's settings. Unless it is said below, a deep level stays put while those edges move, so its depth changes by that edge's shift.", "The formation energies and levels are from single points in our DFT code with r²SCAN, at the same k-point, on the structures that VASP relaxed: the perfect cell's and the defect's at a charge of +1. The elements' energies are our DFT code's too, as the chemical potentials are. The structures, the spins, the orbitals that decide which states count, the band masses and the changes in the larger supercell are VASP's. So are r²SCAN's own gap and band edges above. Any other structure's energy is VASP's, plus the two codes' difference at the nearest of those charges.", "With r²SCAN, VASP also relaxed the states that are stable or nearly so in a larger supercell, of 168 atoms whose images lie 13.9 Å apart, and corrected them likewise. That changed their energies by −0.05 eV at +1. The results include those changes, while the structures and any other state's energy are the first cell's. Counting from the valence-band top, the first cell alone gave (+1/0) shallow, about 0.021 eV from the conduction-band bottom by a hydrogen-like model.", "The level (+1/0) is shallow: no deeper state of its electron was found by a search that began in PBEsol, and a hydrogen-like model with a calculated band mass of 0.27 free-electron masses binds it by roughly 0.021 eV.", "At a charge of +1, it has 3 In at 2.47 to 2.50 Å, 2 Sr at 2.84 Å and 2 O at 2.91 Å, where O had 3 In at 2.16 Å, 2 Sr at 2.74 Å and 2 O at 2.96 Å.", "At a charge of −1 the extra electrons spread widely from each of the search's usual starting structures that settled in PBEsol, whose conduction band lies too low. So four distorted starting structures were relaxed again at a k-point where that band lies 1.25 eV higher. None gave a settled structure with those electrons localised in the gap. A DX centre isn't ruled out.", "The levels on the other sites are only for information, and are from r²SCAN's energies in the first supercell, counted from HSE06's valence-band top. On O2 it costs 0.06 eV more in mid-gap, and has (+1/0) shallow, about 0.021 eV from the conduction-band bottom by a hydrogen-like model. On O1 it costs 0.36 eV more in mid-gap, and has (+1/0) shallow, about 0.021 eV from the conduction-band bottom by a hydrogen-like model.", "Cl₂ and O₂ are taken as no richer than at 1000 K and 1 bar, and all else is at 0 K. With the Fermi level less than 0.74 eV above the valence-band top its energy is below zero, so it would form until it had pushed the Fermi level back. The supercell's shape and volume were held, and the strain around this Cl reaches its images, so the formation energies may be too high or too low."]}, "run_times": {"this_property": ["Our DFT code, r²SCAN single point, 3 runs: from 14 s (28 atoms, 24 k-points) to 36 s (84 atoms, 1 k-point, charged cell) on 4 vCPUs (Intel Xeon), summing to 71 s.", "Our DFT code, HSE06 single point with band energies (28 atoms, 24 k-points, bands at 7 k-points): 2.5 min on 16 vCPUs (AMD EPYC).", "Our DFT code, r²SCAN single point with band energies (28 atoms, 81 k-points, bands at 4 k-points): 41 s on 4 vCPUs (Intel Xeon Platinum 8259CL).", "Our DFT code, r²SCAN DFPT Γ-point phonons, permittivity and Born charges with their ground state (28 atoms, 48 k-points, further k-points of its own for the field's response): 22 min on 4 vCPUs (Intel Xeon Platinum 8259CL).", "pydefect, finite-size charge corrections, 37 runs: 2 to 3 s each on 4 vCPUs (AMD EPYC), summing to 1.8 min.", "Its runs, timed or not, include those on the perfect crystal, and any on an element, but not those behind its hull of competing phases."]}}